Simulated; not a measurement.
{"formula": "Rb2MgH2F2", "space_group": "I4/mmm", "property": "refractive index and optical absorption", "method": {"name": "r²SCAN by independent particles, moved to HSE06's gap, without excitons, local fields, phonons or spin–orbit coupling", "program": "dft", "known_error": "In our tests on 54 crystals with direct gaps over 1.2 eV, it missed the refractive index measured below the gap by 3% on average, while Abbe numbers were about a quarter too high, and absorption near the edge was often only half the measured."}, "notes": ["The onsets rest on HSE06's gap, which is too narrow in such halides, and leave out excitons, which lower a real edge and so take back part of that error. In our tests on five, that gap lay from 1.5 eV under the measured edge of absorption to 0.3 above it.", "Coordinates of k are in the reciprocal axes of the conventional cell.", "The remaining notes are on the crystal's structure and ground state.", "The gap in r²SCAN is typically 20 to 30% too narrow, by our tests."], "values": {"refractive_index_at_long_wavelengths": 1.57, "electronic_permittivity": 2.48, "refractive_index_at_589_nm": 1.59, "refractive_index_at_589_nm_by_polarisation": {"across c": 1.61, "along c": 1.57}, "birefringence_at_long_wavelengths": 0.036, "birefringence_at_589_nm": 0.041, "abbe_number": 42, "onset_of_direct_absorption_at_1_per_μm_eV": 6.01, "onset_above_band_gap_eV": 1.45, "onset_of_direct_absorption_at_10_per_μm_eV": 6.54, "direct_absorption_at_589_nm_per_μm": 0, "efficiency_of_an_ideal_solar_cell_0.5_μm_thick_by_direct_absorption_percent": 0.0}, "structure": {"cell": {"a": 4.058, "c": 13.879}, "sites": [["Rb", "4e", 0, 0, 0.3503], ["Mg", "2a", 0, 0, 0], ["H", "4c", 0, 0.5, 0], ["F", "4e", 0, 0, 0.1445]], "relaxed_in": "r²SCAN", "starting_structure": "a calculated one, made by putting other elements into a structure from the Materials Project or the Crystallography Open Database and relaxing it with the learned potential PET-OMat"}, "ground_state": {"method": "r²SCAN", "program": "dft", "energy_above_hull_meV_per_atom": 21, "magnetic_order": "none"}, "notes_on_the_results": {"notes": ["Every transition is moved up by 0.59 eV, which makes the least direct gap 4.57 eV, as in HSE06. That is also its band gap, to within 0.02 eV.", "The transition across r²SCAN's least direct gap, at the zone-boundary point k = (0, 0, 1), is forbidden or nearly so: its Kane energy 2|p|²/m is under 0.01 eV. The first transition at that point whose mean Kane energy is 1 eV or more lies 2.41 eV higher.", "Direct absorption that is under 1 per μm, but can still matter in a thick piece, begins at the least direct gap of 4.57 eV.", "Some polarisation reaches 1 per μm at 5.96 eV, and at 6.28 eV all of them do, a spread of 0.32 eV. By axis, it is first reached at 6.28 eV across c and 5.96 eV along c.", "Up to 12 eV, the mean ε₂, smoothed by 0.1 eV, has peaks of 4.3 at 7.4 eV and 2.7 at 10.1 eV."]}, "run_times": {"this_property": ["HSE06 single point with band energies (7 atoms, 75 k-points, bands at 1 k-point): 9 s on 16 vCPUs (Intel Xeon).", "r²SCAN single point with independent-particle optics (7 atoms, 147 k-points, 46 bands, k·p interpolation between the k-points): 18 s on 4 vCPUs (AMD EPYC).", "r²SCAN single point with independent-particle optics (7 atoms, 147 k-points, 1 k-point for the optics, 14 empty bands): 6 s on 4 vCPUs (AMD EPYC).", "Together these used 4.0 vCPU-minutes."]}}